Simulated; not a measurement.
{"formula": "AgMnOS", "space_group": "P4/nmm", "property": "magnetic ground state among collinear orders", "method": {"name": "r²SCAN", "program": "dft", "known_error": "On metals of V to Ni other than oxides and halides in our tests, it told rightly whether a magnet has a net moment or is an antiferromagnet in 82 of 96, made strong magnets' net moments 14% too large on average, and gave moments to 13 of 22 that have no magnetic order. Its competing phases and elements may have used one too. Put on one zero, their energies agreed within 0.13 meV per atom in nine of ten, but about one magnetic run in fifty ended in another state."}, "notes": ["The moments are spins alone, and a site's is that within a sphere whose radius is about 0.4 of its atom's shortest bond.", "Without a U, r²SCAN can turn an insulating sulfide or selenide with moments into a metal, as r²SCAN did GaV₄S₈ in our tests, though most such metals had no gap in HSE06 either.", "r²SCAN can give a metal moments that are too large, or that the real one lacks, and can choose the wrong order."], "caution": "Some of these results are doubtful; see the notes after them.", "structure": {"origin_choice": 2, "cell": {"a": 3.721, "c": 9.369}, "sites": [["Ag", "2c", 0.25, 0.25, 0.3543], ["Mn", "2c", 0.25, 0.25, 0.9216], ["O", "2a", 0.75, 0.25, 0], ["S", "2c", 0.25, 0.25, 0.6671]], "relaxed_in": "r²SCAN", "starting_structure": "a calculated one from the Open Quantum Materials Database"}, "values": {"magnetic_order": "antiferromagnetic", "kind_of_order_is_decided_in_this_method": true, "net_moment_μB_per_formula_unit": 0.0, "site_moments_μB": {"Mn": [3.61, -3.61], "O": [0.04, -0.04]}, "list_of_orders": [{"order": "the ground state's order (spins opposed in none of the Mn–Mn pairs at 3.02 Å, none at 3.73 Å and all at 8.29 Å)", "energy_meV_per_magnetic_atom": -3.8}, {"order": "parallel spins", "energy_meV_per_magnetic_atom": 0}, {"order": "spins opposed in all of the Mn–Mn pairs at 3.02 Å, none at 3.73 Å and all at 8.29 Å", "energy_meV_per_magnetic_atom": 13.2}, {"order": "spins opposed in all of the Mn–Mn pairs at 3.02 Å, none at 3.73 Å and none at 8.29 Å", "energy_meV_per_magnetic_atom": 20}]}, "ground_state": {"method": "r²SCAN", "program": "dft", "energy_above_hull_meV_per_atom": 88}, "notes_on_the_results": {"notes": ["By their coarse meshes of k-points, the list's energies can be several meV off.", "Spins are parallel out to 8.03 Å, and opposed in 1/3 of the Mn–Mn pairs at 8.32 Å and in all at 9.37 Å. The spins form (001) layers 1.5 to 7.9 Å apart, two up and two down.", "This is the lowest state found from seven collinear starts. The list's distances and energies, per Mn, are from rougher runs with fewer k-points, on the structure relaxed from parallel spins. With the two compared states relaxed and with the full k-points, this state lies 4.1 meV per Mn below parallel spins. The list leaves out further states, from +41 up."]}}